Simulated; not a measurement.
{"material": "amorphous Hf₈₁Al₁₂Si₇ oxynitride with 9% N", "family": "amorphous high-κ oxides", "design": {"base": "Hf", "second": "Al", "second_percent": 12, "third": "Si", "third_percent": 7, "fourth": null, "fourth_percent": 0, "nitrogen": 9}, "nominal_atomic_percent": {"Al": 4.2, "Hf": 28.36, "N": 5.85, "O": 59.14, "Si": 2.45}, "method": "One cell of this glass, which learned potentials quenched from the melt and DFT then relaxed. One cell's values scatter about the glass's. Springs kept the hot anions from pairing. So fast a quench leaves more disorder than a real glass has, and the composition may really crystallise or unmix. VASP then calculated the cells in r²SCAN+rVV10 at one k-point, without spin. A cell counts as relaxed if no force is over 0.15 eV/Å. A learned potential proposes how the ions follow a strain or a field, and directions in which it slides are pinned. That can leave one cell's modulus a fifth too high. The moduli are Voigt's averages, an upper bound. Neighbours are counted within 1.32 times the cation's usual distance to its three nearest anions, and their means are over the cations. The mean bond length averages each kind of bond's median. The formation energy is from the elements' crystals and molecules, whose runs had their own cutoff and k-meshes, with no correction. The electrons' responses are plain r²SCAN's. The spectrum is of independent electrons on a finer mesh, with the empty bands raised by HSE06's shift. Tauc's line is fitted where α is 30,000 to 200,000 per cm, and no gap is given where it ends well below the cells' lowest transitions. The index is at 633 nm, from ε∞ in a finite field, with that spectrum's dispersion.", "check_against_measurements": {"summary": "Against measurements on dense films and bulk glasses of oxides and oxynitrides, this method's mean error, and its root-mean-square error in a change, were: density 1% low and 5% (45 cases); Young's modulus 18% low and 21% (29 cases); index 1% high and 3% (34 cases); dielectric constant κ 3% low and 37% (76 cases); Tauc gap 13% low and 23% (31 cases, and 1 with no value). Over amorphous materials of all sorts, they were 1% high and 2% for 50 bond lengths, and 1% high and 13% for 53 coordination numbers. No formation energy or thermal conductivity was compared.", "properties": {"density": {"bar": "met", "least_change_taken_as_resolved": "12%"}, "Young's modulus": {"bar": "missed, with an error in a change of 21% (23% among films), against a bar of 11% and 64% for predicting no change", "least_change_taken_as_resolved": "26%"}, "refractive index": {"bar": "missed, with an error in a change of 4.1% among films, against a bar of 3.5% and 19% for predicting no change", "least_change_taken_as_resolved": "7%"}, "dielectric constant κ": {"bar": "missed, with an error in a change of 37% (45% among films), against a bar of 15% and 90% for predicting no change", "least_change_taken_as_resolved": "57%"}, "Tauc gap": {"bar": "missed, with an error in a change of 23%, against a bar of 9% and 39% for predicting no change", "least_change_taken_as_resolved": "26%"}, "mean bond length": {"bar": "missed, with an error in a change of 2.7% among films, against a bar of 2% and 22% for predicting no change", "least_change_taken_as_resolved": "4%"}, "mean coordination number": {"bar": "missed, with an error in a change of 13% (15% among films), against a bar of 10% and 69% for predicting no change", "least_change_taken_as_resolved": "17%"}}}, "atoms_in_the_cell": {"Al": 4, "Hf": 29, "N": 6, "O": 59, "Si": 2}, "density_g_per_cm3": 8.901, "youngs_modulus_gpa": 172.433, "mean_coordination": 6.057, "mean_bond_length_angstrom": 2.074, "formation_energy_ev_per_atom": -3.441, "bulk_modulus_gpa": 137.741, "shear_modulus_gpa": 66.765, "failures": [], "structure_from_the_learned_potential": {"cubic_cell_side_angstrom": 10.683, "positions_angstrom": {"Al": [[1.745, 5.974, 6.288], [1.654, 6.176, 9.294], [5.013, 4.994, 5.952], [1.935, 0.597, 10.026]], "Hf": [[8.398, 1.269, 9.795], [4.185, 3.445, 9.926], [8.837, 1.52, 5.643], [2.134, 2.989, 5.075], [7.487, 8.15, 0.914], [3.917, 8.542, 7.807], [5.727, 2.19, 4.384], [8.818, 4.055, 2.686], [9.65, 8.424, 6.192], [1.094, 8.122, 0.908], [4.092, 1.121, 7.666], [0.797, 0.035, 7.412], [6.478, 10.009, 6.131], [3.424, 6.127, 3.571], [9.563, 8.901, 9.395], [6.049, 4.444, 1.57], [9.203, 5.381, 9.987], [3.376, 1.489, 2.297], [9.411, 5.291, 5.485], [6.997, 7.001, 8.064], [5.647, 10.417, 10.297], [4.362, 6.626, 10.682], [7.68, 1.036, 2.426], [7.075, 3.591, 7.603], [4.957, 9.524, 2.602], [7.051, 7.031, 4.261], [2.248, 9.074, 4.483], [0.081, 1.812, 2.046], [10.661, 3.174, 7.925]], "N": [[9.021, 1.597, 0.953], [7.953, 5.253, 4.066], [8.127, 7.163, 9.967], [6.897, 3.021, 2.739], [5.188, 10.167, 8.337], [0.056, 3.839, 1.587]], "O": [[5.787, 8.178, 6.748], [5.175, 0.85, 5.909], [8.197, 5.287, 8.246], [5.136, 7.301, 8.994], [8.571, 10.191, 5.989], [0.177, 8.8, 7.841], [2.189, 7.038, 4.892], [7.292, 0.875, 4.471], [10.676, 1.652, 6.411], [0.812, 8.924, 2.849], [6.885, 6.887, 2.271], [5.889, 5.384, 7.378], [0.026, 6.662, 6.219], [5.378, 8.373, 0.655], [0.105, 7.022, 10.138], [0.382, 4.87, 8.957], [0.979, 1.743, 8.878], [9.723, 0.167, 8.671], [8.346, 8.546, 7.807], [0.864, 4.253, 6.266], [6.912, 9.953, 1.794], [4.074, 10.585, 0.916], [4.43, 3.059, 1.202], [0.813, 9.792, 10.517], [6.445, 1.538, 10.276], [3.275, 10.486, 3.472], [9.531, 8.468, 1.421], [5.121, 2.887, 8.163], [6.111, 9.051, 4.307], [3.385, 9.262, 6.084], [3.271, 4.807, 5.772], [2.541, 1.627, 6.484], [4.493, 5.723, 1.862], [2.191, 4.473, 3.397], [5.637, 4.871, 10.308], [1.757, 1.328, 0.989], [3.453, 1.597, 9.62], [8.055, 4.746, 0.888], [9.096, 8.223, 4.052], [7.524, 1.605, 7.241], [5.208, 6.116, 4.583], [6.125, 3.615, 5.725], [0.609, 9.713, 5.536], [5.384, 0.906, 2.786], [9.397, 2.396, 3.747], [10.448, 5.187, 3.733], [2.386, 6.779, 7.761], [1.526, 1.856, 3.532], [3.868, 2.704, 4.01], [7.748, 9.865, 10.108], [2.625, 7.564, 10.345], [3.0, 5.061, 9.892], [2.515, 10.276, 8.447], [9.551, 0.004, 2.994], [8.928, 3.136, 9.082], [8.916, 3.562, 6.428], [3.533, 8.049, 2.942], [1.464, 6.331, 1.94], [8.118, 6.88, 6.067]], "Si": [[0.876, 4.94, 2.545], [9.859, 9.117, 2.933]]}}, "structure_relaxed_by_dft": {"cubic_cell_side_angstrom": 10.591, "positions_angstrom": {"Al": [[1.848, 5.98, 6.04], [1.657, 6.322, 9.242], [5.04, 4.854, 5.658], [1.575, 0.689, 9.852]], "Hf": [[8.451, 1.345, 9.669], [3.431, 3.183, 9.761], [8.68, 1.893, 5.845], [1.962, 2.866, 4.963], [7.484, 8.264, 0.588], [3.921, 8.108, 7.972], [5.574, 1.934, 4.437], [8.499, 4.11, 2.675], [9.469, 8.518, 6.178], [1.945, 8.232, 1.105], [3.745, 0.799, 7.569], [0.638, 0.218, 7.042], [6.089, 9.609, 6.357], [3.465, 5.711, 3.215], [10.008, 8.908, 9.732], [5.932, 3.459, 1.037], [9.118, 5.172, 10.09], [3.168, 1.176, 2.352], [9.508, 5.362, 5.383], [7.058, 6.828, 7.945], [5.201, 10.527, 10.296], [4.45, 6.346, 0.086], [7.65, 0.904, 2.54], [6.323, 3.558, 7.958], [5.11, 9.146, 2.499], [6.978, 7.026, 4.235], [2.262, 8.879, 4.691], [10.571, 2.003, 2.011], [0.112, 3.495, 7.896]], "N": [[8.799, 1.722, 1.045], [7.856, 5.271, 4.122], [8.431, 7.192, 9.687], [6.775, 2.832, 2.796], [5.072, 9.888, 8.355], [10.372, 4.104, 1.346]], "O": [[5.468, 7.724, 6.69], [5.107, 0.762, 6.031], [7.663, 4.957, 8.696], [5.335, 6.906, 9.021], [9.224, 0.057, 6.39], [10.547, 8.813, 7.864], [2.519, 6.906, 4.632], [7.371, 0.864, 4.654], [0.107, 2.072, 6.352], [0.88, 8.708, 2.892], [6.706, 7.521, 2.343], [5.809, 5.323, 7.12], [0.204, 6.881, 5.938], [5.433, 8.409, 0.347], [0.59, 7.263, 10.371], [0.237, 5.3, 8.758], [1.676, 2.551, 8.821], [10.372, 0.623, 9.058], [7.7, 8.844, 7.261], [0.91, 4.43, 6.052], [6.742, 10.074, 1.429], [3.687, 10.071, 1.081], [4.054, 2.615, 1.083], [1.015, 9.755, 0.17], [6.359, 1.742, 10.245], [3.313, 9.952, 3.479], [9.317, 8.506, 1.458], [4.402, 2.743, 7.98], [5.944, 8.952, 4.404], [3.35, 9.206, 6.338], [3.292, 4.619, 5.46], [2.369, 1.28, 6.163], [4.765, 5.103, 1.708], [1.956, 4.227, 3.197], [5.253, 4.297, 9.81], [1.606, 1.562, 0.869], [3.573, 1.072, 9.706], [7.63, 4.713, 0.88], [8.959, 8.371, 4.106], [7.571, 1.907, 7.696], [5.188, 5.999, 4.325], [6.02, 3.354, 5.775], [0.613, 9.588, 5.441], [5.275, 0.676, 2.823], [9.435, 2.65, 3.827], [10.308, 5.492, 3.507], [2.435, 6.619, 7.605], [1.43, 1.573, 3.465], [3.718, 2.475, 3.95], [8.177, 9.889, 9.928], [3.009, 7.662, 9.929], [2.799, 5.14, 10.009], [2.114, 10.341, 8.355], [9.597, 0.08, 2.928], [9.373, 3.192, 9.336], [8.97, 3.85, 6.588], [3.76, 7.523, 2.112], [1.752, 6.234, 1.871], [8.207, 6.771, 6.155]], "Si": [[0.756, 5.034, 2.362], [9.856, 9.063, 2.899]]}}, "run_times": ["melt and quench on the learned potential PET-MAD-S 1.6 (with VASP's single points, to correct its pressure), 6 runs (100 atoms): 7,026 to 7,503 s each on 4 vCPUs (AMD EPYC).", "r²SCAN+rVV10 relaxation in VASP, 6 runs (100 atoms): 392 to 1,104 s each on 16 vCPUs (AMD EPYC).", "r²SCAN response to a field in VASP, 4 runs (100 atoms): 985 to 2,535 s each on 16 vCPUs (AMD EPYC, Intel Xeon).", "r²SCAN+rVV10 force constants in VASP, 4 runs (100 atoms): 583 to 669 s each on 16 vCPUs (AMD EPYC).", "r²SCAN+rVV10 elastic constants in VASP, 6 runs (100 atoms): 869 to 2,304 s each on 16 vCPUs (AMD EPYC, Intel Xeon).", "HSE06 levels in VASP, 4 runs (100 atoms): 187 to 338 s each on 16 vCPUs (AMD EPYC, Intel Xeon).", "r²SCAN optical spectrum in VASP, 4 runs (100 atoms): 596 to 770 s each on 16 vCPUs (AMD EPYC, Intel Xeon)."]}